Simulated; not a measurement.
{"formula": "LiSn2IBr4", "space_group": "C2/m", "property": "Bader charges", "method": {"name": "r²SCAN+rVV10, with Bader's analysis of the density", "program": "our DFT code", "known_error": "In our tests on over 100 crystals, our DFT code's and VASP's mean charges of an element differed by 0.01 e in the median, and by about 0.3 e at most, in perchlorates, where our DFT code's match a calculation with all the electrons."}, "notes": ["Sites are numbered by element in the order of the structure's list, and are given only where an element's atoms differ by 0.05 e or more.", "A Bader charge is not an oxidation state: in a salt it's usually smaller, and in an alloy it also counts how the atoms share the space.", "Our own script averages the atoms' charges, and gives any maximum of the density on a bond between two like atoms of a non-metal or metalloid to those atoms.", "The values leave out spin–orbit coupling.", "The remaining notes are on the crystal's structure and ground state.", "The gap of a halide in r²SCAN+rVV10 is typically 25 to 35% too narrow, by our tests.", "With spin–orbit coupling a gap in r²SCAN+rVV10 is usually too narrow, so it needn't be nearer the real one than the gap without."], "structure": {"cell": {"a": 13.047, "b": 4.101, "c": 9.707, "beta": 115.92}, "sites": [["Li", "2a", 0, 0, 0], ["Sn", "4i", 0.192, 0, 0.744], ["I", "2d", 0, 0.5, 0.5], ["Br", "4i", 0.1646, 0, 0.2925], ["Br", "4i", 0.3826, 0, 0.0586]], "relaxed_in": "r²SCAN+rVV10", "starting_structure": "a calculated one from the Alexandria database"}, "values": {"mean_charges_e": {"Li": 0.91, "Sn": 1.16, "I": -0.53, "Br": -0.67}, "charges_of_unlike_sites_e": {"Br1": -0.63, "Br2": -0.71}, "mean_basin_volumes_Å3": {"Li": 3.9, "Sn": 23.5, "I": 42.4, "Br": 35.1}}, "ground_state": {"method": "r²SCAN+rVV10", "program": "our DFT code", "energy_above_hull_meV_per_atom": 28, "magnetic_order": "none"}, "run_times": {"this_property": ["Our DFT code, r²SCAN+rVV10 single point with Bader charges (8 atoms, 189 k-points): 49 s on 4 vCPUs (Intel Xeon)."]}}